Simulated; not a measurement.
{"formula": "Ba2Fe6O11", "space_group": "Pnnm", "property": "relaxed structure and formation energy", "method": {"name": "r²SCAN+U (U = 2.5 eV on Fe)", "program": "dft", "known_error": "On oxides and halides with a U in our tests, it missed measured formation enthalpies by 0.03 eV per atom and volumes by 1% on average. Its competing phases and elements may have used any of our builds. Put on one zero, their energies agreed within 0.13 meV per atom in nine of ten, but about one magnetic run in fifty ended in another state."}, "notes": ["A learned potential took the relaxation's first steps, and DFT finished it. No distortion of lower symmetry was looked for, except any that an order of spins or orbitals brings, so the crystal may be unstable against one.", "The hull is built from a list of measured and predicted phases of these elements, in the same method. Most of those were relaxed by a learned potential and then loosely by DFT, which in a few left the potential's cell as it was.", "The energies of the metals with a U, and of O₂, F₂ and Cl₂, each have a shift that is fitted to measured formation enthalpies.", "A label such as Ba1 counts that element's sites, in the structure's order.", "The formation energy is relative to bcc Ba, Fe's fitted energy and O₂'s fitted energy.", "Our list of phases has no other structure of this formula, so none was compared.", "In our tests on oxides, the gap in r²SCAN with a U missed measured ones by 0.5 eV on average, and was about as often too wide as too narrow.", "r²SCAN+U can choose the wrong magnetic order, or give one to a crystal that really has none."], "caution": "Some of these results are doubtful; see the notes after them.", "structure": {"cell": {"a": 5.193, "b": 23.08, "c": 8.928}, "sites": [["Ba", "4g", 0.0318, 0.1541, 0], ["Ba", "4g", 0.3891, 0.6402, 0], ["Fe", "2a", 0, 0, 0], ["Fe", "2c", 0, 0.5, 0], ["Fe", "4e", 0, 0, 0.3317], ["Fe", "8h", 0.0082, 0.4265, 0.3222], ["Fe", "8h", 0.1145, 0.2858, 0.2062], ["O", "4g", 0.0621, 0.2962, 0], ["O", "4g", 0.3232, 0.0546, 0], ["O", "4g", 0.33, 0.455, 0], ["O", "8h", 0.0115, 0.6537, 0.3202], ["O", "8h", 0.0291, 0.7856, 0.2621], ["O", "8h", 0.1457, 0.9496, 0.1632], ["O", "8h", 0.1797, 0.5487, 0.1579]], "relaxed_in": "r²SCAN+U (U = 2.5 eV on Fe)", "before_relaxation": {"source": "a calculated one from the Materials Project", "space_group": "Pnnm", "cell": {"a": 5.268, "b": 23.54, "c": 9.096}, "sites": [["Ba", "4g", 0.0232, 0.1536, 0], ["Ba", "4g", 0.3933, 0.6403, 0], ["Fe", "2a", 0, 0, 0], ["Fe", "2c", 0, 0.5, 0], ["Fe", "4e", 0, 0, 0.3336], ["Fe", "8h", 0.0055, 0.427, 0.3212], ["Fe", "8h", 0.1091, 0.2858, 0.2059], ["O", "4g", 0.0522, 0.2965, 0], ["O", "4g", 0.3171, 0.0552, 0], ["O", "4g", 0.3282, 0.4553, 0], ["O", "8h", 0.0086, 0.6534, 0.3235], ["O", "8h", 0.0312, 0.7857, 0.2635], ["O", "8h", 0.149, 0.9507, 0.1631], ["O", "8h", 0.1806, 0.5493, 0.1547]]}}, "values": {"formation_energy_eV_per_atom": -2.045, "energy_above_hull_meV_per_atom": 10, "band_gap_eV": 2.2, "gap_is_direct": true, "least_direct_gap_eV": 2.2, "density_g_per_cm3": 4.88, "volume_Å3_per_atom": 14.08, "magnetic_order": "antiferromagnetic", "kind_of_order_is_decided_in_this_method": true, "net_moment_μB_per_formula_unit": 0.0, "dimensions_of_bonding": 3, "is_polar": false, "nearest_neighbours_Å": {"Fe–O": 1.85, "Ba–O": 2.64}, "neighbours": {"Ba1": "10 O at 2.74 to 3.28 Å", "Ba2": "7 O (6 at 2.64 to 2.82 and 1 at 3.21 Å) [2 more O at 3.48 Å]", "Fe1, Fe2 and Fe3": "6 O at 2.00 to 2.10 Å [FeO₆ octahedron, angles 84 to 96°]", "Fe4 and Fe5": "4 O at 1.85 to 1.91 Å [FeO₄ tetrahedron, angles 102 to 118°]", "O1": "2 Fe at 1.88 Å (158° apart) and 3 Ba (1 at 2.77, 1 at 3.21 and 1 at 3.28 Å)", "O2, O6 and O7": "3 Fe at 1.85 to 2.10 Å and 1 Ba at 2.75 to 2.95 Å", "O3": "3 Fe (1 at 2.00 and 2 at 2.03 Å) and 1 Ba at 2.64 Å", "O4": "2 Fe at 1.85 Å (138° apart) and 2 Ba at 2.86 and 3.25 Å", "O5": "2 Fe at 1.87 and 1.88 Å (116° apart) and 2 Ba at 2.74 and 2.82 Å"}, "shortest_distances_of_other_pairs_Å": {"Fe–Fe": 2.96, "Ba–Fe": 3.48}, "lowest_mixture_of_other_formulas": [{"formula": "BaFe4O7", "space_group": "P6_3/m", "share_of_atoms": 0.632, "formation_energy_eV_per_atom": -1.986, "structure_is_from": "the Materials Project"}, {"formula": "BaFe2O4", "space_group": "Cmc2_1", "share_of_atoms": 0.368, "formation_energy_eV_per_atom": -2.172, "structure_is_from": "the Materials Project"}], "energy_above_that_mixture_meV_per_atom": 10}, "measured": ["Measured: volume 13.97 Å³/atom (diffraction)."], "notes_on_the_results": {"notes": ["Through its 10 O, Ba1 shares a face with 1 Fe, edges with 2 Ba and 8 Fe, and corners with 4 Ba and 4 Fe. Through its 7 O, Ba2 shares edges with 5 Fe, and corners with 6 Ba and 7 Fe. Through its 4 to 6 O, each Fe shares faces with 0 to 2 Ba, edges with 0 to 3 Ba and 0 to 4 Fe, and corners with 0 to 3 Ba and 4 to 8 Fe (Fe–O–Fe 113 to 158°).", "The relaxed crystal is itself among the listed phases, one from the Materials Project, and the Materials Project or the COD lists a sample in its space group.", "A non-collinear magnetic order, of which none was calculated, is likely to be lower.", "In its magnetic order, a distortion shifts atoms by up to 0.03 Å, which is averaged out in the structure that is given. Before that averaging, Fe1 has 6 O (2 at 1.99, 2 at 2.04 and 2 at 2.10 Å); Fe2 has 6 O (2 at 2.00, 2 at 2.01 and 2 at 2.05 Å).", "Occupations of the d shells' natural orbitals, out of 1 for each spin, with U = 2.5 eV on Fe: Fe1, majority 1.00 × 3, 0.99 × 2 and minority 0.28, 0.24, 0.10, 0.09, 0.08; Fe2, majority 1.00 × 3, 0.99 × 2 and minority 0.28, 0.25, 0.09, 0.08 × 2; Fe3, majority 1.00 × 3, 0.99, 0.98 and minority 0.27 × 2, 0.09 × 2, 0.08; Fe4, majority 0.99 × 5 and minority 0.24, 0.22, 0.21, 0.14, 0.13. Other sites are left out.", "The band gap is direct, at the zone-boundary point k = (0.5, 0, 0.5). The valence bands are as high at a point near k = (0.29, 0.17, 0), to within 0.01 eV. Here k is in the reciprocal axes of the conventional cell."]}, "run_times": {"relaxation_and_ground_state": ["The learned potential PET-OMat, first guess at the structure, which DFT may not use (76 atoms): 11 s on 4 vCPUs (AMD EPYC).", "r²SCAN+U single point, 2 runs (76 atoms, 15 k-points, spin-polarised): 78 s to 3.5 min each on 4 vCPUs.", "r²SCAN+U single point (76 atoms, 48 k-points, spin-polarised): 6 s on one H100 GPU.", "r²SCAN+U relaxation (76 atoms, 15 k-points, spin-polarised, 5 steps): 6 s on one H100 GPU.", "r²SCAN+U single point, 91 runs: from 18 s (76 atoms, 15 k-points, light settings) to 2.9 min (76 atoms, 48 k-points, spin-polarised) on 16 vCPUs (AMD EPYC), summing to 76 min.", "r²SCAN+U relaxation, 3 runs (76 atoms, 15 k-points, spin-polarised): from 68 s to 3.6 min (both of those: 6 steps) on 16 vCPUs (AMD EPYC), summing to 6.6 min.", "r²SCAN+U single point with band energies, 2 runs (76 atoms, 48 k-points, spin-polarised): 4.5 min (bands at 22 k-points) and 5.1 min (bands at 37 k-points) on 16 vCPUs (AMD EPYC).", "Together these used 25 vCPU-hours and 11 s of an H100."]}}